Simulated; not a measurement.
{"formula": "Sc2RuAg3", "space_group": "P4/mmm", "property": "relaxed structure and formation energy", "method": {"name": "r²SCAN", "program": "dft", "known_error": "On alloys and other crystals with few anions or none in our tests, it missed measured formation enthalpies by 0.05 eV per atom and volumes by 1.5% on average. Its competing phases and elements may have used any of our builds. Put on one zero, their energies agreed within 0.13 meV per atom in nine of ten, but about one magnetic run in fifty ended in another state."}, "notes": ["A learned potential took the relaxation's first steps, and DFT finished it. No distortion of lower symmetry was looked for, except any that an order of spins or orbitals brings, so the crystal may be unstable against one.", "The hull is built from a list of measured and predicted phases of these elements, in the same method. Most of those were relaxed by a learned potential and then loosely by DFT, which in a few left the potential's cell as it was.", "In our tests the cohesive energies of 22 transition metals missed by 0.4 eV per atom on average, and a compound carries its elements' errors in proportion.", "The states at the Fermi level are averaged over about 0.1 eV.", "A label such as Ag1 counts that element's sites, in the structure's order.", "The formation energy is relative to hcp Sc (ferromagnetic in r²SCAN, unlike the real metal; the moments lower that metal by about 40 meV per Sc atom), hcp Ru and fcc Ag.", "Our list of phases has no other structure of this formula, so none was compared."], "structure": {"cell": {"a": 3.286, "c": 9.883}, "sites": [["Sc", "2g", 0, 0, 0.1532], ["Ru", "1c", 0.5, 0.5, 0], ["Ag", "1b", 0, 0, 0.5], ["Ag", "2h", 0.5, 0.5, 0.3366]], "relaxed_in": "r²SCAN", "before_relaxation": {"source": "a calculated one, made by putting other elements into a structure from the Materials Project or the Crystallography Open Database and relaxing it with the learned potential PET-OMat", "space_group": "P4/mmm", "cell": {"a": 3.304, "c": 10.008}, "sites": [["Sc", "2g", 0, 0, 0.1523], ["Ru", "1c", 0.5, 0.5, 0], ["Ag", "1b", 0, 0, 0.5], ["Ag", "2h", 0.5, 0.5, 0.3351]]}}, "values": {"formation_energy_eV_per_atom": -0.361, "energy_above_hull_meV_per_atom": 12, "cohesive_energy_eV_per_atom": 4.19, "band_gap_eV": 0.0, "states_at_fermi_level_per_eV_per_atom": 0.34, "unenhanced_sommerfeld_coefficient_mJ_per_K2_per_mol_of_atoms": 0.81, "density_g_per_cm3": 8.0, "volume_Å3_per_atom": 17.79, "magnetic_order": "none", "dimensions_of_bonding": 3, "is_polar": false, "nearest_neighbours_Å": {"Sc–Ru": 2.77, "Ag–Ag": 2.83}, "neighbours": {"Sc": "4 Ru at 2.77 Å, 5 Ag (4 at 2.95 and 1 at 3.43 Å) and 5 Sc (1 at 3.03 and 4 at 3.29 Å)", "Ru": "8 Sc at 2.77 Å, 4 Ru at 3.29 Å and 2 Ag at 3.33 Å", "Ag1": "12 Ag (8 at 2.83 and 4 at 3.29 Å) and 2 Sc at 3.43 Å", "Ag2": "9 Ag (4 at 2.83, 1 at 3.23 and 4 at 3.29 Å), 4 Sc at 2.95 Å and 1 Ru at 3.33 Å"}, "lowest_mixture_of_other_formulas": [{"formula": "Sc2RuAg2", "space_group": "I4/mmm", "share_of_atoms": 0.833, "formation_energy_eV_per_atom": -0.448, "structure_is_by_analogy": true}, {"formula": "Ag", "share_of_atoms": 0.167}], "energy_above_that_mixture_meV_per_atom": 12}, "notes_on_the_results": {"notes": ["No lower state came from starting with parallel spins."]}, "run_times": {"relaxation_and_ground_state": ["The learned potential PET-MAD, first guess at the structure, which DFT may not use (6 atoms): 10 s on 4 vCPUs (Intel Xeon).", "r²SCAN single point, 5 runs (6 atoms): from 8 s (288 k-points, light settings) to 12 s (864 k-points) on 4 vCPUs (AMD EPYC), summing to 49 s.", "r²SCAN relaxation (6 atoms, 384 k-points, 6 steps): 17 s on 4 vCPUs (AMD EPYC).", "r²SCAN relaxation (6 atoms, 864 k-points, 8 steps): 13 s on 16 vCPUs (AMD EPYC).", "r²SCAN single point with band energies (6 atoms, 392 k-points, bands at 205 k-points): 17 s on 4 vCPUs (AMD EPYC).", "Together these used 9.7 vCPU-minutes."]}}